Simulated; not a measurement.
{"formula": "Rb4GeS4", "space_group": "P4_2/nmc", "property": "refractive index and optical absorption", "method": {"name": "r²SCAN+rVV10 by independent particles, moved to HSE06's gap, without excitons, local fields, phonons or spin–orbit coupling", "program": "dft", "known_error": "In our tests on 54 crystals with direct gaps over 1.2 eV, it missed the refractive index measured below the gap by 3% on average, while Abbe numbers were about a quarter too high, and absorption near the edge was often only half the measured."}, "notes": ["The onsets share the error of HSE06's gap. In our tests on 150 semiconductors to which it gave 1 to 4 eV, HSE06 missed the measured gap by 0.3 eV on average, and was up to about 1 eV too narrow in ionic ones.", "The remaining notes are on the crystal's structure and ground state.", "The gap in r²SCAN+rVV10 is typically 20 to 30% too narrow, by our tests."], "caution": "The crystal's structure or ground state is in some doubt; see the notes after the results.", "values": {"refractive_index_at_long_wavelengths": 1.88, "electronic_permittivity": 3.54, "refractive_index_at_589_nm": 1.94, "refractive_index_at_589_nm_by_polarisation": {"across c": 1.95, "along c": 1.93}, "birefringence_at_long_wavelengths": 0.012, "birefringence_at_589_nm": 0.013, "abbe_number": 21, "onset_of_direct_absorption_at_1_per_μm_eV": 3.99, "onset_above_band_gap_eV": 0.39, "onset_of_direct_absorption_at_10_per_μm_eV": 4.35, "direct_absorption_at_589_nm_per_μm": 0, "efficiency_of_an_ideal_solar_cell_0.5_μm_thick_by_direct_absorption_percent": 0.1}, "structure": {"origin_choice": 2, "cell": {"a": 9.102, "c": 6.903}, "sites": [["Rb", "8g", 0.25, 0.0268, 0.5951], ["Ge", "2a", 0.75, 0.25, 0.75], ["S", "8g", 0.25, 0.5458, 0.0715]], "relaxed_in": "r²SCAN+rVV10", "starting_structure": "a calculated one from the Alexandria database"}, "ground_state": {"method": "r²SCAN+rVV10", "program": "dft", "energy_above_hull_meV_per_atom": 19, "magnetic_order": "none"}, "notes_on_the_results": {"notes": ["Every transition is moved up by 0.70 eV, which makes the least direct gap 3.60 eV, as in HSE06. That is also its band gap.", "The transition across r²SCAN+rVV10's least direct gap, at Γ, is weak: its Kane energy 2|p|²/m is 0.12 eV, as a mean over polarisations (0.18 across c and 0.00 along c). That is summed over the 2 transitions within about 0.03 eV of the lowest. The first transition at that point whose mean Kane energy is 1 eV or more lies 0.45 eV higher.", "Direct absorption that is under 1 per μm, but can still matter in a thick piece, begins at the least direct gap of 3.60 eV.", "The polarisations' onsets lie close together: their spread, from where one reaches 1 per μm to where all do, is 0.07 eV.", "Up to 11 eV, the mean ε₂, smoothed by 0.1 eV, has peaks of 2.0 at 4.7 eV, 8.5 at 6.9 eV and 3.7 at 8.2 eV.", "The remaining notes are on the crystal's structure and ground state.", "The crystal lies 19 meV per atom above another structure of this formula, one built by analogy with a form of K₄GeS₄, in space group P-43n."]}, "run_times": {"this_property": ["HSE06 single point with band energies (18 atoms, 16 k-points, bands at 2 k-points): 25 s on 16 vCPUs (AMD EPYC).", "r²SCAN+rVV10 single point with independent-particle optics (18 atoms, 36 k-points, 173 bands, k·p interpolation between the k-points): 43 s on 4 vCPUs (AMD EPYC).", "r²SCAN+rVV10 single point with independent-particle optics (18 atoms, 36 k-points, 1 k-point for the optics, 41 empty bands): 23 s on 4 vCPUs (AMD EPYC).", "Together these used 11 vCPU-minutes."]}}